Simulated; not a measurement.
{"formula": "AlN", "space_group": "P6_3mc", "property": "point defect", "of": {"defect": "C on Al's site"}, "method": {"name": "r²SCAN supercell at one k-point, searched from several starting structures in PBEsol, corrected for its size, and set against HSE06's band edges, with the energies of the states that are stable or nearly so from a larger supercell of 156 atoms", "program": "VASP 6.6.1, with our DFT code for the band edges and the permittivity, and pydefect 0.10.1 for the correction", "known_error": "This sort of defect wasn't checked systematically, but donors' levels deeper than 0.1 eV were 0.4 eV from measured ones on average, and anion vacancies' 0.6 eV; formation energies were 0.5 eV off for Schottky and Frenkel pairs, nearly all in halides, and a like calculation of neutral oxygen vacancies was 0.8 eV off; those tests had no larger supercell."}, "notes": ["Charges from +1 to −1 were calculated, in a supercell of 64 atoms whose images lie 9.6 Å apart. There, at one mean-value k-point, away from Γ, VASP relaxed ten defect structures with PBEsol, and then, with r²SCAN, the best at each charge that the defect held. A relaxation stops, often at its first step in the second functional, once it is predicted to gain under 4 meV more in the first or 8 meV in the second, and that gain is counted. One that runs out of steps may have up to 50 meV left. The size correction (after Kumagai and Oba) uses a static permittivity of 7.7 to 9.1 by axis.", "N₂ is taken as no richer than at 1000 K and 1 bar, and all else is at 0 K.", "The remaining notes are on the crystal's structure and ground state.", "The gap in r²SCAN is typically 20 to 30% too narrow, by our tests."], "caution": "Some of these results are doubtful; see the notes after them.", "values": {"host_band_gap_eV": 5.6, "stable_charges": [1, 0, -1], "transition_levels": [{"charges": "+1/0", "above_valence_band_eV": 3.89, "below_conduction_band_eV": 1.71}, {"charges": "0/-1", "above_valence_band_eV": 4.13, "below_conduction_band_eV": 1.46}], "formation_energy_with_fermi_level_at_valence_band_top_eV": {"+1": 2.05, "0": 5.95, "-1": 10.08}, "formation_energy_with_fermi_level_in_mid_gap_eV": 4.85, "growth_for_these_energies": {"favours_the_defect": "most", "chemical_potentials_from_elements_at_0_K_eV": {"C": 0.0, "Al": -2.23}, "in_equilibrium_with": ["elemental C", "N₂ gas at 1000 K and 1 bar"]}, "unpaired_electrons": {"+1": 0, "0": 1, "-1": 0}, "capture_of_a_carrier": {"charge_before": 0, "captures": "hole", "zero_phonon_line_eV": 3.89, "relaxation_energy_eV": 1.27, "mean_phonon_energy_meV": 72, "huang_rhys_factor": 17.6, "classical_barrier_to_nonradiative_capture_eV": 1.35, "emission_peak_if_radiative_eV": 2.62, "emission_width_at_300_K_eV": 0.76}}, "structure": {"cell": {"a": 3.107, "c": 4.979}, "sites": [["Al", "2b", "1/3", "2/3", 0], ["N", "2b", "1/3", "2/3", 0.3816]], "relaxed_in": "r²SCAN", "starting_structure": "a measured one from the Crystallography Open Database"}, "ground_state": {"method": "r²SCAN", "program": "our DFT code", "energy_above_hull_meV_per_atom": 0, "magnetic_order": "none"}, "notes_on_the_results": {"notes": ["Aligned by the mean electrostatic potential, HSE06's valence-band top lies 0.67 eV below r²SCAN's, and its conduction-band bottom 0.02 eV above r²SCAN's, whose gap is 4.91 eV with the supercell's settings. Unless it is said below, a deep level stays put while those edges move, so its depth changes by that edge's shift.", "With r²SCAN, VASP also relaxed the states that are stable or nearly so in a larger supercell, of 156 atoms whose images lie 12.3 Å apart, and corrected them likewise. That changed their energies by −0.01 eV at +1, +0.03 eV at 0 and +0.02 eV at −1. The results include those changes, while the structures, the relaxation that follows a capture and any other state's energy are the first cell's. Counting from the valence-band top, the first cell alone gave (+1/0) at 3.86 eV; (0/−1) at 4.14 eV.", "At a charge of +1, it has 4 N at 1.57 Å, where Al had 4 N at 1.89 Å. At a charge of 0, with one unpaired electron and 79% of the atoms' spin on one C, it has 3 N at 1.48 Å, where Al had 4 N at 1.89 Å, and lies 0.6 Å off the site. At a charge of −1, it has 3 N at 1.56 to 1.59 Å, where Al had 4 N at 1.89 Å, and lies 1.0 Å off the site.", "At a charge of 0 the defect can capture a hole from the valence-band top, which frees 3.89 eV. The atoms then move, by 3.5 amu^½ Å in mass-weighted distance, and give 1.27 eV to phonons, so the emission peaks at 2.62 eV. Of that relaxation, 0.28 eV is the correction for the cell's size, mostly for the ions' polarisation beyond it. The motion and its forces are only those within the cell. By the forces that set off that motion, the phonons' mean energy is 72 meV, and so the Huang–Rhys factor is 18. That makes the band 0.71 eV wide at half its height in the cold, and 0.76 eV at 300 K. The two states' parabolas cross 1.4 eV up, which is the classical barrier to capture without light. Any error in HSE06's gap passes into these energies. Stiff modes rule the phonons' mean energy, so the Huang–Rhys factor is a lower bound. In our tests in GaN, this method's emission peaks were 0.15 to 0.9 eV too low.", "Only the nearest neighbours are listed, so longer bonds may be left out. HSE06 often makes so wide a gap too narrow, by a few tenths of an eV or, in the widest, by over 2 eV, so levels may lie further from one edge or both than is given, and one just inside the true gap may be missed. The edges' error also passes into the formation energies of charged states, and of those with a shallow or localised carrier.", "The remaining notes are on the crystal's structure and ground state.", "Only estimates put some other structures of this formula higher, so one may still be lower. They rest partly on a stored DFT result in our DFT code's r²SCAN, and partly on structures that a learned potential relaxed, and DFT didn't."]}, "run_times": {"this_property": ["Our DFT code, r²SCAN single point (4 atoms, 320 k-points): 4 s on 4 vCPUs (AMD EPYC).", "Our DFT code, HSE06 single point (4 atoms, 144 k-points): 3 s on 16 vCPUs (AMD EPYC).", "Our DFT code, r²SCAN single point with band energies (4 atoms, 600 k-points, bands at 4 k-points): 4 s on 4 vCPUs (AMD EPYC).", "Our DFT code, r²SCAN DFPT Γ-point phonons, permittivity and Born charges with their ground state (4 atoms, 320 k-points, 320-point k-mesh for the density and further k-points of its own for the field's response): 8 s on 4 vCPUs (Intel Xeon).", "pydefect, finite-size charge corrections, 13 runs: 2 to 4 s each on 4 vCPUs, summing to 29 s.", "Its runs, timed or not, include those on the perfect crystal, and any on an element, but not those behind its hull of competing phases."]}}